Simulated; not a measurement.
{"formula": "Mg2CdS3", "space_group": "Fdd2", "property": "doping limits", "method": {"name": "r²SCAN supercells of the charged native defects, at one k-point, corrected for their size, and set against HSE06's band edges", "program": "VASP 6.6.1, with our DFT code for the band edges and the permittivity, and pydefect 0.10.1 for the correction", "known_error": "Where two crystals' limits differed by 0.75 eV or more, the one with the lower value had reached the higher measured carrier density in 26 of 26 p-type pairs, mostly against three oxides, and 36 of 47 n-type ones, and in wide gaps the limits can be too hopeful by 0.7 eV or more."}, "notes": ["The limits are from vacancies of Mg, Cd and S; interstitial Mg, Cd and S; the antisites S on Mg, S on Cd, Mg on S and Cd on S. Net charges are in brackets, with any spin. With its electrons paired, each is taken at its usual charges, or, if it has none, at growing charges of both signs, up to one that is too great for it, and beyond 4 only as far as its ions' full charges lead. Unpaired electrons are tried where one of those states has a level for them. A listed state needn't be the defect's stable one anywhere in the gap, and at a high charge may include carriers that the host traps beside it. The supercell has 72 atoms, and its images lie 11.5 Å apart. There, at one mean-value k-point, away from Γ, VASP relaxed 113 defect structures with PBEsol, and then, with r²SCAN, each defect's best at each charge that it held. A relaxation stops, often at its first step in the second functional, once it is predicted to gain under 4 meV more in the first or 8 meV in the second, and that gain is counted. One that runs out of steps may have up to 50 meV left. The size correction (after Kumagai and Oba) uses a static permittivity of 7.0 to 7.1 by axis.", "A limit is the Fermi level at which the first of these native defects costs nothing, and says nothing of whether a dopant dissolves or is shallow.", "The remaining notes are on the crystal's structure and ground state.", "The gap in r²SCAN is typically 20 to 30% too narrow, by our tests."], "caution": "Some of these results are doubtful; see the notes after them.", "structure": {"cell": {"a": 8.102, "b": 24.308, "c": 11.464}, "sites": [["Mg", "8a", 0, 0, 0], ["Mg", "8a", 0, 0, 0.4994], ["Mg", "16b", 0.0008, 0.166, 0.4989], ["Cd", "16b", 0.0007, 0.3319, 0.4992], ["S", "16b", 0.0003, 0.2464, 0.3703], ["S", "16b", 0.0077, 0.0814, 0.8751], ["S", "16b", 0.0073, 0.4171, 0.8775]], "relaxed_in": "r²SCAN", "starting_structure": "a calculated one from the Alexandria database"}, "values": {"host_band_gap_eV": 3.57, "p_type_limit_above_valence_band_eV": 0.4, "n_type_limit_below_conduction_band_eV": -0.24, "growth_for_these_limits": "the best for each doping"}, "ground_state": {"method": "r²SCAN", "program": "our DFT code", "energy_above_hull_meV_per_atom": 21, "magnetic_order": "none"}, "notes_on_the_results": {"notes": ["Aligned by the mean electrostatic potential, HSE06's valence-band top lies 0.42 eV below r²SCAN's, and its conduction-band bottom 0.08 eV above r²SCAN's, whose gap is 3.07 eV with the supercell's settings. The chemical potentials are bounded by the crystal's competing phases, calculated in our DFT code with r²SCAN at 0 K. Any lower form of its own formula is ignored. These energies put the crystal 21 meV per atom above its competing phases of other formulas, which is within the functional's error, so it is taken as level with them, which narrows the chemical potentials' range or fixes them.", "p-type limit: 0.40 eV, counted from the valence-band top into the gap. With the Fermi level there, interstitial Mg (2+) costs nothing. This is with chemical potentials, counted from the elements at 0 K, of −3.35 eV for Mg, −1.62 eV for Cd and 0.00 eV for S, in equilibrium with elemental S, solid CdS from the Materials Project and solid MgS from the Materials Project.", "In that growth, with the Fermi level at the valence-band top, the formation energies, in the order in which the donors would pin it, are −0.80 eV for interstitial Mg (2+), −0.37 eV for interstitial Cd (2+), −0.02 eV for the S vacancy (2+), 0.52 eV for S on Mg (3+, spin 1/2), 0.38 eV for S on Mg (2+), 0.95 eV for S on Cd (3+, spin 1/2), 0.68 eV for S on Cd (2+), 1.45 eV for S on Mg (4+), 1.47 eV for Mg on S (4+), 1.61 eV for Cd on S (4+), 1.68 eV for Cd on S (3+, spin 1/2), 2.28 eV for Mg on S (3+, spin 1/2), 0.97 eV for S on Mg (+, spin 1/2), 2.00 eV for Cd on S (2+), 1.07 eV for S on Cd (+, spin 1/2), 3.03 eV for Mg on S (2+), 2.07 eV for the S vacancy (+, spin 1/2), 2.35 eV for interstitial Cd (+, spin 1/2), 2.66 eV for interstitial Mg (+, spin 1/2), 4.23 eV for Cd on S (+, spin 1/2) and 5.33 eV for Mg on S (+, spin 1/2). Where a defect costs more at a greater charge, by these energies it never takes that charge with the Fermi level in the gap. Interstitial Mg (2+) has 4 S at 2.39 Å.", "n-type limit: −0.24 eV, counted from the conduction-band bottom into the gap, and so inside the band. Only with the Fermi level there would the Mg vacancy (2−) cost nothing. In a gap this wide, the error in that edge leaves it open whether n-type doping is hindered. This is with chemical potentials, counted from the elements at 0 K, of −1.73 eV for Mg, 0.00 eV for Cd and −1.62 eV for S, in equilibrium with elemental Cd, solid CdS from the Materials Project and solid MgS from the Materials Project.", "In that growth, with the Fermi level at the conduction-band bottom, the formation energies, in the order in which the acceptors would pin it, are 0.48 eV for the Mg vacancy (2−), 0.55 eV for the Cd vacancy (2−), 2.39 eV for the S vacancy (2−), 2.52 eV for interstitial S (2−), 5.52 eV for S on Mg (4−), 4.34 eV for S on Mg (3−, spin 1/2), 3.01 eV for S on Mg (2−), 6.39 eV for Cd on S (4−), 4.81 eV for Cd on S (3−, spin 1/2), 1.99 eV for the S vacancy (−, spin 1/2), 8.06 eV for Mg on S (4−), 4.10 eV for Cd on S (2−), 6.68 eV for Mg on S (3−, spin 1/2), 2.42 eV for the Mg vacancy (−, spin 1/2), 2.51 eV for the Cd vacancy (−, spin 1/2), 5.51 eV for Mg on S (2−), 3.52 eV for Cd on S (−, spin 1/2), 3.73 eV for interstitial S (−, spin 1/2), 4.13 eV for S on Mg (−, spin 1/2) and 5.00 eV for Mg on S (−, spin 1/2). Where a defect costs more at a greater charge, by these energies it never takes that charge with the Fermi level in the gap. Around the Mg vacancy (2−), its 4 nearest S (at first 2.45 Å away) move about 0.05 Å inwards.", "HSE06 often falls short in a gap this wide. DD-RSH-CAM, a hybrid whose exact exchange follows the crystal's screening in r²SCAN, puts the band edges 4.5 eV apart, by our DFT code and without spin–orbit coupling. With its edges in place of HSE06's, the same defects would give a p-type limit of 0.97 eV and an n-type limit of 0.08 eV. In our tests on four oxides and nitrides, published n-type limits lay within about 0.2 eV of DD-RSH-CAM's, and three p-type ones between the two hybrids'.", "S on Cd (4+) is left out, since it doesn't hold that charge here, and takes electrons from the valence band or from distant atoms. Whether a defect holds a charge was tested only in PBEsol or r²SCAN, so a state that is left out might be held with the Fermi level between r²SCAN's band edge and HSE06's. The p-type limit lies beyond r²SCAN's own band edge, so such a state could pin the Fermi level sooner. A hole or an electron in a wide orbital that is made of a band's own states is taken to move with that band's edge from r²SCAN to HSE06. The formation energies above include that change, which is 0.08 eV for interstitial Mg (+, spin 1/2)."]}, "run_times": {"this_property": ["Our DFT code, r²SCAN single point (24 atoms, 25 k-points): 18 s on 4 vCPUs (Intel Xeon 6975P-C).", "Our DFT code, HSE06 single point (24 atoms, 15 k-points): 1.9 min on 16 vCPUs (Intel Xeon).", "Our DFT code, r²SCAN single point with band energies (24 atoms, 32 k-points, bands at 4 k-points): 29 s on 4 vCPUs (Intel Xeon 6975P-C).", "Our DFT code, r²SCAN DFPT Γ-point phonons, permittivity and Born charges with their ground state (24 atoms, 25 k-points, further k-points of its own for the field's response): 98 s on 16 vCPUs (AMD EPYC).", "pydefect, finite-size charge corrections, 154 runs: 1 to 4 s each on 4 vCPUs, summing to 7.1 min.", "Our DFT code, r²SCAN DFPT permittivity and Born charges with their ground state (24 atoms, 25 k-points, further k-points of its own for the field's response): 74 s on 16 vCPUs (AMD EPYC).", "Our DFT code, RPA@r²SCAN dielectric matrix at one q-point with its ground state (24 atoms, 2 k-points, 2,355 empty bands, 100 eV screening cutoff): 2.1 min on 16 vCPUs (AMD EPYC).", "Our DFT code, DD-RSH-CAM single point (24 atoms, 15 k-points): 2.0 min on 16 vCPUs (AMD EPYC).", "Its runs, timed or not, include those on the perfect crystal, and any on an element, but not those behind its hull of competing phases."]}}